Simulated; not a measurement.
{"formula": "K2LiNpS4", "space_group": "P2/m", "property": "magnetic ground state among collinear orders", "method": {"name": "r²SCAN", "program": "dft", "known_error": "On compounds of Ce, Yb and the actinides in our tests, it told rightly whether a magnet has a net moment or is an antiferromagnet in 29 of 41, and gave moments to 30 of 43 that have no magnetic order."}, "notes": ["The moments are spins alone, and a site's is that within a sphere whose radius is about 0.4 of its atom's shortest bond.", "A label such as S1 counts that element's sites, in the structure's order.", "The values with spin–orbit coupling rest on a further run, with no atom moved and the spins started along c. All the others leave it out. A small change in an actinide's spin doesn't show that the coupling matters little.", "A partly filled 5f shell has several states in r²SCAN, and a calculation can end in one that is up to 0.1 eV per atom above the lowest, with another gap and another ranking of the magnetic orders.", "The moments on neptunium are the spins alone, without the orbital moment, which opposes the spin and is usually as large or larger. The real moments on neptunium, and their order, may be quite different, or they may vanish.", "r²SCAN puts the filled 5f levels of neptunium too high and the empty ones too low, so the real gap may be much wider than r²SCAN's.", "With spin–orbit coupling a gap in r²SCAN is usually too narrow, so it needn't be nearer the real one than the gap without."], "caution": "Some of these results are doubtful; see the notes after them.", "structure": {"cell": {"a": 6.688, "b": 4.083, "c": 7.577, "beta": 107.24}, "sites": [["K", "1a", 0, 0, 0], ["K", "1e", 0.5, 0.5, 0], ["Li", "1f", 0, 0.5, 0.5], ["Np", "1g", 0.5, 0, 0.5], ["S", "2m", 0.2572, 0, 0.6963], ["S", "2n", 0.2721, 0.5, 0.302]], "relaxed_in": "r²SCAN", "starting_structure": "a calculated one from the Alexandria database"}, "values": {"magnetic_order": "antiferromagnetic", "kind_of_order_is_decided_in_this_method": true, "net_moment_μB_per_formula_unit": 0.0, "site_moments_μB": {"Np": [2.36, -2.36], "S1": [0.16, -0.16], "S2": [0.07, -0.07]}, "with_spin_orbit": {"sizes_of_spin_moments_μB": {"Np": 2.18, "S": 0.1}}, "without_it_on_the_same_k_points": {"sizes_of_spin_moments_μB": {"Np": 2.36, "S": 0.11}}}, "ground_state": {"method": "r²SCAN", "program": "dft", "energy_above_hull_meV_per_atom": 82}, "notes_on_the_results": {"notes": ["By their coarse meshes of k-points, the list's energies can be several meV off.", "Spins are parallel out to 4.08 Å, and opposed in all of the Np–Np pairs at 6.69 Å and in none at 7.58 Å. The spins form alternating (100) layers, 6.4 Å apart.", "This is the lowest state found from 11 collinear starts. The list's distances and energies, per Np, are from rougher runs with fewer k-points, on the structure relaxed from parallel spins. With the full k-points, and relaxed only where that promised a gain, this state lies 2.6 meV per Np below parallel spins. Relaxing this order promised next to no gain, so its structure is the one to which the parallel start relaxed. The list leaves out further states, from +2.3 up."]}}